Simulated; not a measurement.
{"formula": "Sr4AlNbO8", "space_group": "P2_1/c", "property": "point defect", "of": {"defect": "Sr on Nb's site"}, "method": {"name": "r²SCAN supercell at one k-point, searched from several starting structures in PBEsol, corrected for its size, and set against HSE06's band edges", "program": "VASP 6.6.1, with our DFT code for the band edges and the permittivity, and pydefect 0.10.1 for the correction"}, "notes": ["Charges from +1 to −3 were calculated, in a supercell of 112 atoms whose images lie 9.2 Å apart. There, at one mean-value k-point, away from Γ, VASP relaxed 15 defect structures with PBEsol, and then, with r²SCAN, the best at each charge that the defect held. A relaxation stops, often at its first step in the second functional, once it is predicted to gain under 4 meV more in the first or 8 meV in the second, and that gain is counted. One that runs out of steps may have up to 50 meV left. The size correction (after Kumagai and Oba) uses a static permittivity of 16 to 43 by axis.", "Each charge's spin was chosen at a k-point that splits degenerate levels, and in PBEsol unless another came close there, so a higher one may be the true one. This Sr has no valence electron left to give once the defect's charge is −3, so at −1 the further holes are on the host's atoms. Only the nearest neighbours are listed, so longer bonds may be left out.", "The remaining notes are on the crystal's structure and ground state.", "In a wide-gap oxide of Ti, V, Nb, Ta, Mo or W, the gap in r²SCAN is typically 0 to 15% below the measured edge of absorption, by our tests."], "caution": "Some of these results are doubtful; see the notes after them.", "values": {"stable_charges": null, "transition_levels": null}, "structure": {"cell": {"a": 7.175, "b": 5.821, "c": 19.715, "beta": 97.55}, "sites": [["Sr", "4e", 0.0019, 0.2499, 0.3651], ["Sr", "4e", 0.2115, 0.2205, 0.5463], ["Sr", "4e", 0.3611, 0.7162, 0.7906], ["Sr", "4e", 0.4738, 0.7516, 0.0966], ["Al", "4e", 0.2321, 0.7163, 0.4428], ["Nb", "4e", 0.1609, 0.2406, 0.7111], ["O", "4e", 0.0026, 0.5108, 0.7442], ["O", "4e", 0.049, 0.7099, 0.8747], ["O", "4e", 0.1604, 0.699, 0.0219], ["O", "4e", 0.2526, 0.0844, 0.9431], ["O", "4e", 0.2885, 0.0333, 0.1617], ["O", "4e", 0.2964, 0.5097, 0.1786], ["O", "4e", 0.3212, 0.2239, 0.2948], ["O", "4e", 0.439, 0.6589, 0.9216]], "relaxed_in": "r²SCAN", "starting_structure": "a calculated one from the Materials Project"}, "ground_state": {"method": "r²SCAN", "program": "our DFT code", "energy_above_hull_meV_per_atom": 5, "magnetic_order": "none"}, "notes_on_the_results": {"notes": ["The band edges are HSE06's, by our DFT code, 4.6 eV apart. Aligned by the mean electrostatic potential, HSE06's valence-band top lies 0.76 eV below r²SCAN's, and its conduction-band bottom 0.30 eV above r²SCAN's, whose gap is 3.54 eV with the supercell's settings. Unless it is said below, a deep level stays put while those edges move, so its depth changes by that edge's shift.", "The defect's levels aren't settled, since at a charge of +1, −1 and −3 a run didn't finish or didn't settle.", "The study goes on without counting those runs of the defect, so none of the numbers below is settled. That leaves no calculated state at a charge of −3, though one there may be stable. It may lie far lower, so any formation energy below may be far too high, and any charge beyond those that were calculated is a guess. As the Fermi level rises through the gap, the defect's charge goes from +1 to 0, then −1, then −2. (+1/0) lies 1.02 eV above the valence-band top and 3.59 eV below the conduction-band bottom. (0/−1) lies 1.40 eV above the valence-band top and 3.20 eV below the conduction-band bottom. (−1/−2) lies 2.40 eV above the valence-band top and 2.21 eV below the conduction-band bottom.", "At a charge of −2, with one unpaired electron and 88% of the atoms' spin on two O, it has 6 O at 2.34 to 2.41 Å, where Nb had 6 O at 1.89 to 2.12 Å, and one O atom has moved 1.0 Å off its site. At a charge of −1, it has 6 O at 2.32 to 2.60 Å, where Nb had 6 O at 1.89 to 2.12 Å, and lies 0.3 Å off the site, and one O atom has moved 1.6 Å off its site, and two O have formed a bond of 1.51 Å. At a charge of 0, with one unpaired electron and 83% of the atoms' spin on two O, it has 6 O at 2.30 to 2.58 Å, where Nb had 6 O at 1.89 to 2.12 Å, and lies 0.3 Å off the site, and one O atom has moved 1.5 Å off its site, and two O have formed a bond of 1.49 Å. At a charge of +1, with two unpaired electrons and 69% of the atoms' spin on two O, it has 6 O at 2.29 to 2.52 Å, where Nb had 6 O at 1.89 to 2.12 Å, and one O atom has moved 1.5 Å off its site, and two O have formed a bond of 1.49 Å.", "Formation energy, not settled: 2.15 eV with the Fermi level in mid-gap (2.03 eV at the valence-band top and −2.36 eV at the conduction-band bottom), under the conditions of growth that favour the defect most, with chemical potentials, counted from the elements at 0 K, of −4.85 eV for Sr and −9.56 eV for Nb, in equilibrium with O₂ gas at 1000 K and 1 bar, solid SrO from the Materials Project, solid Sr₂AlNbO₆ from the Materials Project and solid Sr₁₀Al₆O₁₉ from the Materials Project. Under the conditions that favour it least, it costs 5.85 eV more. Where the energy is below zero, the defect would form until it had moved the Fermi level. These energies put the crystal 5 meV per atom above its competing phases of other formulas, which is within the functional's error, so it is taken as level with them, which narrows the chemical potentials' range or fixes them.", "At a charge of −2 the defect can capture a hole from the valence-band top, which frees 2.40 eV. Its luminescence isn't settled, since its levels aren't, so these numbers are only for information. The atoms then move, by 6.8 amu^½ Å in mass-weighted distance, and give 1.99 eV to phonons, so the emission peaks at 0.40 eV. Of that relaxation, 0.26 eV is the correction for the cell's size, mostly for the ions' polarisation beyond it. The motion and its forces are only those within the cell. By the forces that set off that motion, the phonons' mean energy is 21 meV, and so the Huang–Rhys factor is 93. That makes the band 0.49 eV wide at half its height in the cold, and 0.78 eV at 300 K. The two states' parabolas cross 0.02 eV up, which is the classical barrier to capture without light. Any error in HSE06's gap passes into these energies.", "At a charge of +1, −1 and −3 at least one starting structure didn't settle, or rearranged the whole cell, and is left out."], "on_the_method": {"known_error": "This sort of defect wasn't checked systematically, but donors' levels deeper than 0.1 eV were 0.4 eV from measured ones on average, and anion vacancies' 0.6 eV; formation energies were 0.5 eV off for Schottky and Frenkel pairs, nearly all in halides, and a like calculation of neutral oxygen vacancies was 0.8 eV off."}}, "run_times": {"this_property": ["Our DFT code, r²SCAN single point (56 atoms, 12 k-points): 9 s on 16 vCPUs (AMD EPYC).", "Our DFT code, HSE06 single point with band energies (56 atoms, 8 k-points, bands at 1 k-point): 3.5 min on 32 vCPUs (Intel Xeon).", "Our DFT code, r²SCAN single point with band energies (56 atoms, 24 k-points, bands at 4 k-points): 17 s on 16 vCPUs (AMD EPYC).", "Our DFT code, r²SCAN DFPT Γ-point phonons, permittivity and Born charges with their ground state (56 atoms, 12 k-points, further k-points of its own for the field's response): 4.1 min on 16 vCPUs (AMD EPYC).", "pydefect, finite-size charge corrections, 11 runs: 2 to 4 s each on 4 vCPUs (Intel Xeon), summing to 27 s.", "Its runs, timed or not, include those on the perfect crystal, and any on an element, but not those behind its hull of competing phases."]}}